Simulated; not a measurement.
{"compound": "Pd(C8H5F3NO)2", "formula": "C16H10F6N2O2Pd", "g_per_mol": 482.7, "ligands_with_charges_guessed_from_their_bond_lengths": {"C8H5F3NO": "[O-]C(=Cc1ccccn1)C(F)(F)F, bound by 1 N and 1 O"}, "crystal": "The start is a measured structure (at 293 K, Lisa Brückmann et al., 2012, doi:10.1021/ic201996r; COD 4327861). As it's used here, it's in P-1 and is made of molecules, with 2 C16H10F6N2O2Pd in a primitive cell.", "method": "Plane-wave PAW DFT in VASP 6.6.1, at 520 eV, without spin–orbit coupling. rev-vdW-DF2 relaxed the crystal, with its cell and in its starting symmetry unless a mode at Γ proved clearly unstable, and the free molecule. r²SCAN-D4, r²SCAN+rVV10 and, in all but the dearest crystals, PBE0-D4 are single points on those structures. The compound is taken to stay this crystal and to evaporate whole: melting, other crystal forms, the loss of a ligand and decomposition weren't calculated, so a value doesn't show that it can be sublimed. Each molecule is in a cube that keeps it over 9 Å from its images, with a dipole correction. The crystal's k-mesh is 3×2×1 for its energies, in a primitive cell of 5.0×9.8×16.3 Å. PBE0's exact exchange is cut off at 7 Å in both phases. No larger or smaller molecule was tried in the vapour. Every method shares rev-vdW-DF2's harmonic vibrations. The crystal has no thermal expansion or disorder, which overstates the entropy of sublimation and the pressure. The gas is ideal, with one conformer and any mirror image. Above its melting point the real pressure is the liquid's, which is lower. The vibrations come from finite differences, of 0.007 Å in the gas and 0.007 Å in the crystal, in a cell of 222 atoms at one k-point, with Phonopy and no dipole–dipole correction. Imaginary modes count as real, and none as under 8 cm⁻¹. By our own approximation, each group that can turn has a weak further spring, so that its entropy tends to a free rotor's and doesn't grow without limit.", "known_errors": ["In a check against measurements, rev-vdW-DF2 met our marks for enthalpies and temperatures, but missed our mark for changes between like compounds. They're mostly halides, carbonyls, cyclopentadienyls and β-diketonates, with no amide or alkoxide. Some vibrations, single points and gases' shapes were redone after its first scores.", "On 69 measured crystals the enthalpy's mean error was 13% in rev-vdW-DF2, 13% in r²SCAN-D4, 19% in r²SCAN+rVV10 and 11% in PBE0-D4, with biases of +8%, +3%, +17% and +3%. Part of that is the measurements', as two of one compound differ by 13% on average, in the 39 that have several. In rev-vdW-DF2 the change between 92 like pairs was off by 14 kJ/mol (81% of its mean size), with the right sign in 40 of the 53 changes of 10 kJ/mol or more.", "On 29, the kelvins at which a measured pressure is reached were off by 8%, 12%, 8% and 12%, in that order of methods, and the pressures by a mean 1.0, 1.6, 1.0 and 1.7 powers of ten. For the 16 metal-organics, hypothetical packings included, log10 of the calculated pressure over the measured one averaged +1.2, +1.9, +0.1 and +2.4, and 9 M(acac)3's entropies of sublimation were 12 to 20% too high, which r²SCAN+rVV10's high enthalpies offset.", "Hypothetical packings were off by 24% in 25 enthalpies and 15% in 6 temperatures, in rev-vdW-DF2. The worst temperature, ZrBr4's, was off by -44%.", "A second DFT program, our DFT code, repeated 44 early crystals' static energies on the same structures. It differed by a mean 1.5% in r²SCAN+rVV10, but was always lower in rev-vdW-DF2: by 4 to 7% for compounds with carbon, and by up to 18% for halides.", "In small crystals, 680 eV (six tested) or finer grids (five) moved the static energies by 0.6% at most. Another 3 Å on the least vacuum and the mesh's least repeat (eleven) moved them by up to 0.3%, or 2% in SbI3. A larger cell for the vibrations moved six crystals' entropies by up to 1.6%, and their lowest optical modes by up to 7%, but in 39 whose first cell had forces of over 0.04 eV/Å it moved the entropy by up to 6%, and in 17 of those a low mode by 10 to 58%. ", "For a random 30 early molecules of over 35 atoms, a longer search of the gas's shapes, from another seed, gained at most 0.6 kJ/mol (0.3% of the static energy). "], "spin": {"net_unpaired_electrons": "0", "about": "No other spin of the crystal's own molecule was calculated."}, "sublimation": [{"change": "Pd(C8H5F3NO)2, crystal → Pd(C8H5F3NO)2, gas", "static_energy_kJ_per_mol": {"rev-vdW-DF2": 147.8, "r²SCAN-D4": 147.6, "r²SCAN+rVV10": 166.9, "PBE0-D4": 142.7, "range": "24.2 kJ/mol, 16% of their mean size"}, "enthalpy_at_298_K_kJ_per_mol": {"rev-vdW-DF2": 143.5, "r²SCAN-D4": 143.3, "r²SCAN+rVV10": 162.5, "PBE0-D4": 138.4, "range": "24.1 kJ/mol, 16% of their mean size"}, "entropy_at_298_K_and_1_bar_J_per_mol_K": 254, "zero_point_change_kJ_per_mol": -2.5}], "vapour_pressure_over_the_crystal": {"°C": [25, 150, 200, 250], "log10_Pa": {"r²SCAN-D4": [-6.8, 3.9], "r²SCAN+rVV10": [-10.2, -1.8, 0.3, 1.9], "PBE0-D4": [-6.0, 1.2, 2.9, 4.3]}, "K_at_which_it_is_133_Pa_(1_Torr)": {"rev-vdW-DF2": 466, "r²SCAN-D4": 465, "r²SCAN+rVV10": 530, "PBE0-D4": 449, "range": "81 K, 17% of their mean size"}}, "parts_of_the_first_static_energy_kJ_per_mol": {"parting_the_rigid_molecules_in_rev-vdW-DF2": 149.6, "their_relaxing_in_the_gas_in_rev-vdW-DF2": -1.9, "the_D4_term_of_r²SCAN-D4": 90.6, "the_D4_term_of_PBE0-D4": 157.6}, "in_rev-vdW-DF2": {"mean_bonds_Å": {"measured": {"Pd–O": 1.974, "Pd–N": 2.058}, "relaxed_crystal": {"Pd–O": 1.994, "Pd–N": 2.075}, "gas": {"Pd–O": 1.988, "Pd–N": 2.063}}, "crystal": {"density_g_per_cm3": 2.047, "short_contacts_between_molecules_Å": {"C···H": 2.58, "F···H": 2.39, "C···C": 3.49, "Pd···C": 3.28}, "lowest_optical_modes_at_Γ_cm-1": "16 26 27 35 37 38 41 44 46 49 55 60", "space_group": "P-1", "hall_symbol": "-P 1", "cell_Å_and_degrees": [4.991, 9.795, 16.3, 99.727, 91.662, 93.62], "fractional_sites": "Pd 0.0000 0.0000 0.0000; Pd 0.5000 0.0000 0.5000; F 0.2475 0.5605 0.0492; F 0.3547 0.6381 0.1812; F 0.9332 0.6234 0.1366; F 0.1956 0.4539 0.6951; F 0.2867 0.4631 0.5650; F 0.6116 0.4458 0.6553; O 0.0268 0.8246 0.0457; O 0.4912 0.1978 0.5545; N 0.3199 0.1001 0.0755; N 0.1971 0.9348 0.5720; C 0.7518 0.2498 0.1720; C 0.5876 0.3150 0.1218; C 0.6956 0.1103 0.1730; C 0.4265 0.8921 0.1335; C 0.3777 0.2370 0.0749; C 0.4762 0.0348 0.1253; C 0.2180 0.8038 0.0972; C 0.1904 0.6570 0.1164; C 0.7805 0.8290 0.6606; C 0.9295 0.7398 0.6066; C 0.8449 0.9703 0.6697; C 0.1186 0.1716 0.6428; C 0.1319 0.7966 0.5638; C 0.0582 0.0241 0.6264; C 0.3172 0.2434 0.6086; C 0.3510 0.4010 0.6319; H 0.9208 0.3075 0.2094; H 0.6214 0.4244 0.1179; H 0.8181 0.0546 0.2111; H 0.5693 0.8519 0.1738; H 0.2478 0.2840 0.0343; H 0.6163 0.7887 0.6946; H 0.8888 0.6275 0.5965; H 0.7352 0.0442 0.7116; H 0.9907 0.2312 0.6864; H 0.2495 0.7305 0.5202"}, "gas": {"Pd(C8H5F3NO)2": {"search": "The learned potential OrbMol-v2 relaxed 16 shaken starts, with any groups turned, and no other isomer tried. DFT relaxed the shape that it has in the crystal's start, and the potential's lowest. They ended within 0.3 kJ/mol. It was then relaxed again from a more symmetric shape nearby, which gained under 0.3 kJ/mol, if anything. The earlier form is kept.", "ligand_atoms_at_bonding_distance": "Pd has 2 N and 2 O", "dipole_D": 0.0, "symmetry_within_0.3_Å": {"symmetry_number": 1}, "lowest_modes_cm-1": "8i 21 22 37 52 54 65 70 112 116 146 170", "structure_Å": "Pd 0.000 0.000 0.000; F 1.385 -0.010 -4.360; F 2.398 -1.959 -4.324; F 0.203 -1.858 -4.342; F -1.385 0.010 4.360; F -2.398 1.959 4.324; F -0.203 1.858 4.342; O 0.278 -0.517 -1.899; O -0.278 0.517 1.899; N 1.395 -1.362 0.675; N -1.395 1.362 -0.675; C 3.309 -3.094 1.764; C -3.309 3.094 -1.764; C 2.381 -2.450 2.587; C -2.381 2.450 -2.587; C 3.245 -2.875 0.404; C -3.245 2.875 -0.404; C 2.227 -1.895 -1.583; C -2.227 1.895 1.583; C 1.455 -1.601 2.007; C -1.455 1.601 -2.007; C 2.268 -2.016 -0.156; C -2.268 2.016 0.156; C 1.286 -1.227 -2.312; C -1.286 1.227 2.312; C 1.328 -1.273 -3.835; C -1.328 1.273 3.835; H 4.065 -3.762 2.183; H -4.065 3.762 -2.183; H 2.369 -2.590 3.668; H -2.369 2.590 -3.668; H 3.937 -3.371 -0.278; H -3.937 3.371 0.278; H 2.995 -2.436 -2.132; H -2.995 2.436 2.132; H 0.731 -1.060 2.612; H -0.731 1.060 -2.612"}}}, "doubts": ["Some of these results are doubtful; see the notes after them."], "notes_on_the_results": {"doubts": ["Free Pd(C8H5F3NO)2 has 1 mode under 15 cm⁻¹ in size. Unless it's only a group's turning, such a mode swings too far in the harmonic model, and each may overstate the pressure two to four times."]}, "run_times": ["r²SCAN single point on a molecule, to choose its spin, in VASP (37 atoms): 347 s on 16 vCPUs (AMD EPYC).", "rev-vdW-DF2 relaxation of a crystal and its cell in VASP (74 atoms): 800 s on 16 vCPUs (AMD EPYC).", "rev-vdW-DF2 force constants of a crystal by finite differences in VASP, 18 runs (222 atoms): 2,261 to 5,048 s each on 32 vCPUs (AMD EPYC, Intel Xeon).", "phonons and free energies from the force constants, in Phonopy, 2 runs (74 atoms): 4 to 5 s each on 4 vCPUs (Intel Xeon).", "single points on a crystal, up to r²SCAN+rVV10, in VASP (74 atoms): 368 s on 16 vCPUs (Intel Xeon).", "single points on a crystal, up to PBE0, in VASP (74 atoms): 3,712 s on 16 vCPUs (AMD EPYC).", "rev-vdW-DF2 single point on a molecule in its crystal's shape, in VASP, 2 runs (37 atoms): 139 to 188 s each on 16 vCPUs (AMD EPYC).", "a search of a molecule's shapes, with the learned potential OrbMol-v2 (37 atoms): 32 s on 8 vCPUs (Intel Xeon).", "rev-vdW-DF2 relaxation of a molecule in VASP, 3 runs (37 atoms): 836 to 2,656 s each on 16 vCPUs (AMD EPYC).", "rev-vdW-DF2 force constants of a molecule by finite differences in VASP, 3 runs (37 atoms): 2,524 to 2,910 s each on 16 vCPUs (AMD EPYC).", "single points on a molecule, up to r²SCAN+rVV10, in VASP (37 atoms): 713 s on 16 vCPUs (AMD EPYC).", "single points on a molecule, up to PBE0, in VASP (37 atoms): 1,099 s on 16 vCPUs (AMD EPYC)."]}